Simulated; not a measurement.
{"formula": "Be2B", "space_group": "Fm-3m", "property": "relaxed structure and ground state", "method": {"name": "rVV10", "program": "VASP 6.6.1", "in_general": "The crystal is relaxed with density functional theory in VASP, a plane-wave PAW code, using rVV10, a nonlocal van der Waals functional, with spin. DFT starts from a learned potential's guess (PET-MAD or PET-OMat) where that lies near the starting structure, and from the starting structure too where the guess goes far. A few collinear magnetic orders are tried wherever a moment survives, and the relaxation keeps the starting symmetry unless such an order lowers it. All this is at 0 K, for perfectly ordered crystals, without zero-point energy, spin–orbit coupling or a Hubbard U. VASP gives the energies, forces and stresses, and our own optimiser moves the atoms and the cell, with the stress corrected for the finite cutoff."}, "structure": {"cell": {"a": 4.565}, "sites": [["Be", "8c", 0.25, 0.25, 0.25], ["B", "4a", 0, 0, 0]], "relaxed_in": "rVV10", "starting_structure": "a measured one from the Crystallography Open Database", "before_relaxation": {"space_group": "Fm-3m", "cell": {"a": 4.67}, "sites": [["Be", "8c", 0.25, 0.25, 0.25], ["B", "4a", 0, 0, 0]]}}, "values": {"volume_Å3_per_atom": 7.93, "density_g_per_cm3": 2.01, "formation_energy_eV_per_atom": 0.069, "band_gap_eV": 0.0, "magnetic_order": "none"}, "measured": ["Measured at an unlisted temperature: a = 4.670 Å (Wyckoff, Crystal Structures, volume 1, 1963; COD 9009052). The relaxed volume is 6.6% smaller."], "notes_on_the_results": {"notes": ["Relaxed Be₂B: space group Fm-3m, 3 atoms in the primitive cell, 7.93 Å³ per atom, 2.01 g/cm³", "Neighbours: Be has 4 B at 1.98 Å and 6 Be at 2.28 Å [BeB₄ tetrahedron]. B has 8 Be at 1.98 Å [BBe₈ cube].", "Formation energy: 0.069 eV per atom, from hcp Be (space group P6_3/mmc) and α-rhombohedral B (space group R-3m).", "Magnetism: no moments survive from a start with parallel spins.", "Band gap (rVV10): none, so it is a metal. The density of states at the Fermi level, averaged over about 0.1 eV, is 0.25 per eV per atom."]}, "run_times": {"this_calculation": ["VASP, rVV10 single point (3 atoms, 6×6×6 k-mesh, spin-polarised, light settings): 7 s on 16 vCPUs (Intel Xeon).", "The learned potential PET-OMat, finite-difference Hessian to precondition DFT's relaxation, 2 runs (3 atoms): 9 s each on 4 vCPUs (AMD EPYC).", "VASP, rVV10 relaxation, 2 runs (3 atoms, 3 steps): 17 s (9×9×9 k-mesh) and 27 s (17×17×17 k-mesh) on 16 vCPUs (AMD EPYC).", "VASP, rVV10 single point with band energies (3 atoms, 12×12×12 k-mesh, bands at 145 k-points): 43 s on 16 vCPUs (Intel Xeon).", "Together these used 26 vCPU-minutes."]}}